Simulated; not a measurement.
{"formula": "Tl4ThTe4", "space_group": "C2/m", "property": "refractive index and optical absorption", "method": {"name": "r²SCAN with spin–orbit coupling, by independent particles, with the shift that would give HSE06's gap without the coupling, and without excitons, local fields or phonons", "program": "dft", "known_error": "In our tests it missed 15 measured gaps of compounds of Tl, Pb or Bi by 0.4 eV on average, mostly too low, and eight refractive indices were 4% too high."}, "notes": ["Each transition is smeared by 0.1 eV, which limits how well an onset is placed.", "The remaining notes are on the crystal's structure and ground state.", "The gap in r²SCAN+rVV10 is typically 20 to 30% too narrow, by our tests.", "With spin–orbit coupling a gap in r²SCAN+rVV10 is usually too narrow, so it needn't be nearer the real one than the gap without."], "caution": "Some of these results are doubtful; see the notes after them.", "structure": {"cell": {"a": 14.793, "b": 4.615, "c": 10.99, "beta": 119.44}, "sites": [["Tl", "4i", 0.1892, 0, 0.7507], ["Tl", "4i", 0.4244, 0, 0.5953], ["Th", "2a", 0, 0, 0], ["Te", "4i", 0.1755, 0, 0.3093], ["Te", "4i", 0.3852, 0, 0.0658]], "relaxed_in": "r²SCAN+rVV10", "starting_structure": "a calculated one from the Alexandria database"}, "values": {"refractive_index_at_long_wavelengths": 3.36, "electronic_permittivity": 11.3, "refractive_index_at_589_nm": 4.58, "refractive_index_at_589_nm_by_polarisation": {"at 13° from a": 4.52, "at 17° from c": 4.62, "along b": 4.59}, "birefringence_at_long_wavelengths": 0.051, "birefringence_at_589_nm": 0.103, "abbe_number": null, "onset_of_direct_absorption_at_1_per_μm_eV": 1.37, "onset_above_band_gap_eV": 0.12, "onset_of_direct_absorption_at_10_per_μm_eV": 2.01, "direct_absorption_at_589_nm_per_μm": 17, "efficiency_of_an_ideal_solar_cell_0.5_μm_thick_by_direct_absorption_percent": 27.8}, "ground_state": {"method": "r²SCAN+rVV10", "program": "dft", "energy_above_hull_meV_per_atom": 11, "magnetic_order": "none"}, "notes_on_the_results": {"notes": ["Every transition is moved up by 0.17 eV, which without the coupling would make the least direct gap 1.63 eV, as in HSE06. The coupling narrows r²SCAN's least direct gap by 0.34 eV, to 1.11 eV, which the shift makes 1.28 eV. It narrows r²SCAN's band gap by 0.33 eV, and the same change turns the 1.58 eV in HSE06 into 1.25 eV.", "Some polarisation reaches 1 per μm at 1.30 eV, and at 1.57 eV all of them do, a spread of 0.27 eV. The first polarisation lies at 28° from c and the last at 56° from c, 83° apart. In between, the strongest absorption falls back to 1.2 per μm, at 1.48 eV.", "Up to 8 eV, the mean ε₂, smoothed by 0.1 eV, has a peak of 18 at 3.3 eV.", "Light of 589 nm lies above the direct gap, so the index there is the real part of a complex one, which we haven't tested and which can change fast with the wavelength. The mean index rises by 0.0522 from 656 to 486 nm, for an Abbe number of 68.4, which doesn't count, since the crystal absorbs at or near those wavelengths.", "Sunlight (AM1.5G) offers 37.7 mA/cm² above the band gap of 1.25 eV, of which a film 500 nm thick on a mirror, with no reflection at its front, absorbs 31.8. With only the radiative loss of a perfect absorber with that gap, a film's efficiency would be 27.8%.", "Without the coupling, by the same functional and shift, absorption would reach 1 per μm at 1.88 eV, which is 0.30 eV above its band gap of 1.58 eV; the spread between polarisations would be 0.47 eV; at 589 nm the absorption would be 3.5 per μm and the index 4.18; a film's efficiency would be 23.6%."]}, "run_times": {"this_property": ["r²SCAN single point, 2 runs (9 atoms): 7 s (30 k-points) and 14 s (120 k-points) on 4 vCPUs (AMD EPYC).", "r²SCAN single point with band energies (9 atoms, 30 k-points, bands at 73 k-points): 9 s on 16 vCPUs (AMD EPYC).", "r²SCAN single point with band energies, 4 runs (9 atoms, 30 k-points): from 10 s (bands at 20 k-points) to 15 s (bands at 37 k-points) on 4 vCPUs (AMD EPYC), summing to 47 s.", "HSE06 single point with band energies (9 atoms, 54 k-points, bands at 6 k-points): 53 s on 16 vCPUs (Intel Xeon).", "r²SCAN+SOC single point with band energies (9 atoms, 30 k-points, with a search for the band edges over many further k-points): 15 s on 16 vCPUs (Intel Xeon).", "r²SCAN+SOC single point with independent-particle optics (9 atoms, 36 k-points, 972-point k-mesh for the optics, 264 bands): 5.6 min on 16 vCPUs (AMD EPYC).", "r²SCAN single point with independent-particle optics (9 atoms, 36 k-points, 972-point k-mesh for the optics, 132 bands): 47 s on 16 vCPUs (Intel Xeon).", "r²SCAN single point with independent-particle optics (9 atoms, 60 k-points, 132 bands, k·p interpolation between the k-points): 77 s on 4 vCPUs (AMD EPYC).", "Together these used 2.2 vCPU-hours."]}}